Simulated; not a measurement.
{"formula": "BaAlGeH", "space_group": "P3m1", "property": "shifts of the vibrations at Γ with pressure", "method": {"name": "harmonic modes at Γ, from force constants by perturbation theory in r²SCAN, in cells with 2% less and more volume, with the shape and atoms relaxed", "program": "The DFT code, with our own scripts for the modes and their slopes", "known_error": "In our tests on 14 insulators without moments, half of 62 measured slopes, all under 10 cm⁻¹ per GPa, were met within 0.4, and nine in ten within 1.1."}, "notes": ["A Grüneisen parameter is −d ln ν/d ln V, and a slope is that times the frequency over the bulk modulus, both at zero pressure and 0 K.", "In our tests, two codes' Grüneisen parameters differed by up to 0.15 for lines above 170 cm⁻¹, and mostly by up to 0.4 for those from 90 to 150, and none under 90 was compared. For a line near 90 cm⁻¹ that pressure softens fast, they were −5.9 and −4.4.", "Polar modes are taken at their transverse frequencies."], "values": {"highest_mode_slope_cm-1_per_GPa": 12.1, "highest_mode_gruneisen_parameter": 0.45, "least_gruneisen_parameter_of_modes_from_50_cm-1": 0.45, "modes": [{"frequency_cm-1": 108, "symmetry": "A1", "allowed_in": "Raman and infrared", "gruneisen_parameter": 2.0, "slope_cm-1_per_GPa": 4.4, "kinetic_energy_and_motion": "Ge 64%, Ba 36%"}, {"frequency_cm-1": 113, "symmetry": "E", "allowed_in": "Raman and infrared", "gruneisen_parameter": 1.8, "slope_cm-1_per_GPa": 4.1, "kinetic_energy_and_motion": "Ge 46%, Ba 42%"}, {"frequency_cm-1": 227, "symmetry": "A1", "allowed_in": "Raman and infrared", "gruneisen_parameter": 0.49, "slope_cm-1_per_GPa": 2.3, "kinetic_energy_and_motion": "Al 86%; shifts AlH groups"}, {"frequency_cm-1": 321, "symmetry": "E", "allowed_in": "Raman and infrared", "gruneisen_parameter": 1.13, "slope_cm-1_per_GPa": 7.4, "kinetic_energy_and_motion": "Al 77%, Ge 23%; shifts AlH groups"}, {"frequency_cm-1": 853, "symmetry": "E", "allowed_in": "Raman and infrared", "gruneisen_parameter": 1.03, "slope_cm-1_per_GPa": 18.0, "kinetic_energy_and_motion": "H 100%; turns AlH groups"}, {"frequency_cm-1": 1320, "symmetry": "A1", "allowed_in": "Raman and infrared", "gruneisen_parameter": 0.45, "slope_cm-1_per_GPa": 12.1, "kinetic_energy_and_motion": "H 97%; stretches Al–H"}], "bulk_modulus_GPa": 49, "percent_change_of_axes_for_1_percent_of_volume": {"a": 0.24, "c": 0.51}}, "structure": {"cell": {"a": 4.345, "c": 5.264}, "sites": [["Ba", "1a", 0, 0, 0], ["Al", "1b", "1/3", "2/3", 0.4603], ["Ge", "1c", "2/3", "1/3", 0.5478], ["H", "1b", "1/3", "2/3", 0.1334]], "relaxed_in": "r²SCAN", "starting_structure": "a measured one, of the deuterated compound, from the Crystallography Open Database"}, "ground_state": {"method": "r²SCAN", "program": "dft", "energy_above_hull_meV_per_atom": 0, "magnetic_order": "none"}, "notes_on_the_results": {"notes": ["A separate calculation of its harmonic spectrum, by frozen waves, found no imaginary mode at its own wavevectors.", "The remaining notes are on the crystal's structure and ground state.", "At its size, the gap in r²SCAN is typically 20 to 40% too narrow, by our tests, and can be under half the real one."]}, "run_times": {"this_property": ["r²SCAN relaxation in a fixed cell, 5 runs (4 atoms, 525 k-points): from 10 s (2 steps) to 19 s (4 steps) on 4 vCPUs (AMD EPYC), summing to 63 s.", "r²SCAN DFPT Γ-point phonons with their ground state, 3 runs (4 atoms, 288 k-points): 7 to 11 s each on 16 vCPUs (Intel Xeon), summing to 28 s.", "Together these used 12 vCPU-minutes."]}}